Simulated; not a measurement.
{"formula": "K3AuSe13", "space_group": "P2/c", "property": "relaxed structure and formation energy", "method": {"name": "r²SCAN+rVV10", "program": "dft"}, "notes": ["A learned potential took the relaxation's first steps, and DFT finished it. No distortion of lower symmetry was looked for, except any that an order of spins or orbitals brings, so the crystal may be unstable against one.", "The values with spin–orbit coupling rest on a further run, with no atom moved. All the others leave it out.", "The hull is built from a list of measured and predicted phases of these elements, in the same method. Most of those were relaxed by a learned potential and then loosely by DFT, which in a few left the potential's cell as it was.", "In our tests the cohesive energies of 22 transition metals missed by 0.4 eV per atom on average, and a compound carries its elements' errors in proportion.", "A label such as K1 counts that element's sites, in the structure's order.", "The formation energy is relative to bcc K, fcc Au and trigonal Se.", "Our list of phases has no other structure of this formula, so none was compared."], "caution": "Some of these results are doubtful; see the notes after them.", "values": {"formation_energy_eV_per_atom": -0.458, "energy_above_hull_meV_per_atom": 0, "cohesive_energy_eV_per_atom": 2.91, "band_gap_eV": 0.88, "gap_is_direct": false, "least_direct_gap_eV": 1.01, "density_g_per_cm3": 4.56, "volume_Å3_per_atom": 28.71, "magnetic_order": "none", "formation_energy_with_spin_orbit_eV_per_atom": -0.458, "band_gap_with_spin_orbit_eV": 0.88, "least_direct_gap_with_spin_orbit_eV": 1.02, "dimensions_of_bonding": 3, "is_polar": false, "nearest_neighbours_Å": {"Se–Se": 2.35, "Au–Se": 2.48, "K–Se": 3.24}, "neighbours": {"K1": "10 Se at 3.24 to 3.52 Å", "K2": "10 Se at 3.24 to 3.95 Å [1 more Se at 4.11 Å]", "Au": "4 Se (2 at 2.48 and 2 at 2.50 Å) [AuSe₄ square]", "Se1, Se2 and Se5": "2 Se at 2.35 to 2.39 Å (105 to 110° apart) and 2 K at 3.51 to 3.93 Å", "Se3": "2 Se at 2.37 and 2.39 Å (106° apart) and 2 K at 3.49 and 3.51 Å", "Se4": "1 Se at 2.36 Å and 4 K at 3.24 to 3.41 Å", "Se6": "1 Se at 2.36 Å, 1 Au at 2.48 Å (Se–Se–Au 112°) and 2 K at 3.24 and 3.33 Å", "Se7": "1 Se at 2.35 Å, 1 Au at 2.50 Å (Se–Se–Au 108°) and 1 K at 3.39 Å"}, "lowest_mixture_of_other_formulas": [{"formula": "K2Se5", "space_group": "C2/m", "share_of_atoms": 0.412, "formation_energy_eV_per_atom": -0.697, "structure_is_from": "Alexandria"}, {"formula": "Se", "share_of_atoms": 0.353}, {"formula": "KAuSe2", "space_group": "P4/mbm", "share_of_atoms": 0.235, "formation_energy_eV_per_atom": -0.683, "structure_is_from": "the Materials Project"}], "energy_above_that_mixture_meV_per_atom": -10}, "measured": ["Measured at an unlisted temperature: a = 14.949 Å, b = 4.858 Å, c = 13.723 Å and β = 93.86° (Angewandte Chemie (German Edition) 102, 945, 1990; COD 1510210). The relaxed volume is 1.8% smaller. In the measured cell, the relaxed fractional coordinates put every atom within 0.10 Å of its measured place.", "Measured: volume 29.25 Å³/atom (diffraction)."], "structure": {"cell": {"a": 14.869, "b": 4.859, "c": 13.544, "beta": 94.07}, "sites": [["K", "2e", 0, 0.3277, 0.25], ["K", "4g", 0.2778, 0.299, 0.1615], ["Au", "2b", 0.5, 0.5, 0], ["Se", "2f", 0.5, 0.9052, 0.25], ["Se", "4g", 0.0684, 0.1737, 0.5834], ["Se", "4g", 0.1447, 0.422, 0.4638], ["Se", "4g", 0.1517, 0.1959, 0.7377], ["Se", "4g", 0.2648, 0.1307, 0.4198], ["Se", "4g", 0.3786, 0.1881, 0.5489], ["Se", "4g", 0.4113, 0.3889, 0.8411]], "relaxed_in": "r²SCAN+rVV10", "before_relaxation": {"source": "a measured one from the Crystallography Open Database", "space_group": "P2/c", "cell": {"a": 14.949, "b": 4.858, "c": 13.723, "beta": 93.86}, "sites": [["K", "2e", 0, 0.328, 0.25], ["K", "4g", 0.282, 0.297, 0.1654], ["Au", "2b", 0.5, 0.5, 0], ["Se", "2f", 0.5, 0.8971, 0.25], ["Se", "4g", 0.073, 0.1741, 0.5803], ["Se", "4g", 0.1505, 0.4258, 0.4666], ["Se", "4g", 0.1522, 0.1963, 0.7334], ["Se", "4g", 0.2675, 0.1326, 0.4221], ["Se", "4g", 0.3802, 0.1901, 0.5482], ["Se", "4g", 0.414, 0.3955, 0.8431]]}}, "notes_on_the_results": {"notes": ["The relaxed crystal is itself among the listed phases, one from the Materials Project, and the Materials Project or the COD lists a sample in its space group.", "No moments survive from a start with parallel spins.", "The band gap is indirect, from a point near k = (0.5, 0.1, 0) to the zone-boundary point k = (0.5, 0.5, 0). The least direct gap lies at a point near k = (0.5, 0.24, 0). Here k is in the reciprocal axes of the conventional cell.", "At its size, the gap in r²SCAN+rVV10 is typically 20 to 40% too narrow, by our tests, and can be under half the real one."], "on_the_method": {"known_error": "On compounds with a large volume per atom in our tests, it missed measured formation enthalpies by 0.06 eV per atom and volumes by 1.7% on average. Its competing phases and elements may have used any of our builds. Put on one zero, their energies agreed within 0.13 meV per atom in nine of ten, but about one magnetic run in fifty ended in another state."}}, "run_times": {"relaxation_and_ground_state": ["The learned potential PET-MAD, first guess at the structure, which DFT may not use (34 atoms): 16 s on 4 vCPUs (Intel Xeon).", "r²SCAN+rVV10 single point, 3 runs (34 atoms): from 13 s (12 k-points) to 33 s (12 k-points, spin-polarised) on 16 vCPUs (AMD EPYC), summing to 66 s.", "r²SCAN+rVV10 relaxation (34 atoms, 20 k-points, 9 steps): 44 s on 16 vCPUs (AMD EPYC).", "r²SCAN+rVV10 single point with band energies, 3 runs (34 atoms, 30 k-points): from 27 s (bands at 24 k-points) to 53 s (bands at 76 k-points) on 16 vCPUs (AMD EPYC), summing to 2.1 min.", "r²SCAN+rVV10+SOC single point with band energies (34 atoms, 12 k-points, bands at 13 k-points): 86 s on 16 vCPUs (AMD EPYC).", "Together these used 86 vCPU-minutes."]}}